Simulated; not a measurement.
{"formula": "Mg2PtGe2", "space_group": "C2/m", "property": "Bader charges", "method": {"name": "r²SCAN, with Bader's analysis of the density", "program": "our DFT code", "known_error": "In our tests on over 100 crystals, our DFT code's and VASP's mean charges of an element differed by 0.01 e in the median, and by about 0.3 e at most, in perchlorates, where our DFT code's match a calculation with all the electrons."}, "notes": ["Sites are numbered by element in the order of the structure's list, and are given only where an element's atoms differ by 0.05 e or more.", "A Bader charge is not an oxidation state: in a salt it's usually smaller, and in an alloy it also counts how the atoms share the space.", "Our own script averages the atoms' charges, and gives any maximum of the density on a bond between two like atoms of a non-metal or metalloid to those atoms.", "Electrons between the atoms, as in an electride, count as an atom's unless the density has a maximum there.", "The values leave out spin–orbit coupling."], "structure": {"cell": {"a": 9.591, "b": 4.163, "c": 10.02, "beta": 114.59}, "sites": [["Mg", "4i", 0.0002, 0, 0.316], ["Mg", "4i", 0.1867, 0, 0.1162], ["Pt", "4i", 0.2807, 0, 0.6684], ["Ge", "4i", 0.3564, 0, 0.4466], ["Ge", "4i", 0.4677, 0, 0.109]], "relaxed_in": "r²SCAN", "starting_structure": "a calculated one from the Alexandria database"}, "values": {"mean_charges_e": {"Mg": 1.62, "Pt": -1.86, "Ge": -0.69}, "charges_of_unlike_sites_e": {"Ge1": -0.05, "Ge2": -1.33}, "mean_basin_volumes_Å3": {"Mg": 6.4, "Pt": 28.9, "Ge": 24.6}}, "ground_state": {"method": "r²SCAN", "program": "our DFT code", "energy_above_hull_meV_per_atom": 27, "magnetic_order": "none"}, "notes_on_the_results": {"notes": ["The remaining notes are on the crystal's structure and ground state.", "The crystal's relaxation began in space group P-1 with 10 atoms in the primitive cell, and ended within 0.03 Å of the higher symmetry of space group C2/m."]}, "run_times": {"this_property": ["Our DFT code, r²SCAN single point with Bader charges (10 atoms, 528 k-points): 22 s on 16 vCPUs (AMD EPYC)."]}}